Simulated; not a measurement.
{"fragment": "SiH2", "formula": "SiH2", "face": "δ-Ni₂Si(100)", "about": "Part of a network of reactions for the thermal atomic layer deposition of Ni2Si on itself. The slab was cut from the crystal at rev-vdW-DF2's lattice (a = 5.016, b = 3.715, c = 7.040 Å), and is 6.9 Å thick, with its lowest 44% of atoms held and Ni outermost. In rev-vdW-DF2 it had the lowest surface energy, by only 1 to 3%, of 57 endings of 9 low-index faces that aren't polar, each in its smallest cell, at chemical potentials midway between those of the film's equilibria with its two neighbouring solids. In rev-vdW-DF2's tests of this slab with Cl, CO and an adatom, a finer k-mesh than the energies' moved an energy of adsorption by up to 0.007 eV (0.5%), a wider cell (where the site was the same) by 0.009 eV (0.7%), and more held layers by 0.07 eV (5.0%), where the percentages are of those energies' mean size. The film is taken to be this form of the crystal, though it may grow in another, or be amorphous.", "method": "Plane-wave PAW DFT. rev-vdW-DF2 made the structures and vibrations, from starts that learned potentials proposed, and r²SCAN+rVV10, optB88-vdW and RPBE are single points on those structures. optB88-vdW is close kin to rev-vdW-DF2, so their agreement shows little, and RPBE has no dispersion, so it binds large fragments too weakly. A star marks what is adsorbed. Each fragment is alone in its cell on a clean face, where a film that grows is crowded and rough. Energies are electronic, with no zero-point energy unless they say so. The slab is Ni48Si24, with its lowest 32 atoms held, in a cell of 1.05 nm² by 22.5 Å, with a dipole correction. Its k-mesh is 2×2 shifted for structures and 3×3 for energies, which are extrapolated from a Gaussian smearing of 0.2 eV. Each energy had a search for lower electronic states. rev-vdW-DF2's also tested for a magnet, and the other methods have spin only where it found one. Free molecules and solids were relaxed in rev-vdW-DF2 too, in cells and meshes of their own, and each method has one cutoff for them and the slab. Atoms count as bonded within 1.22 times the sum of their covalent radii plus 0.1 Å, and hollows of different stacking aren't told apart. Wavenumbers are with the slab held still, so by the reduced mass the stretch of a bond to one of its atoms is too low, by up to about half where that atom is much the lighter.", "search": "The learned potential PET-MAD relaxed 32 starts, which were made by docking it at random sites. It then tried 16 changes to the lowest. Another learned potential relaxed 96 more starts. DFT relaxed 4 of the proposed structures.", "known_errors": ["Against 9 binding energies of H, O and small molecules on Ru, Rh and Ir, derived from measurements, the mean absolute error was 0.33 eV (29% of the mean size) in rev-vdW-DF2, 0.49 (43%) in r²SCAN+rVV10, 0.33 (29%) in optB88-vdW and 0.29 (25%) in RPBE. In rev-vdW-DF2, all of them were too strong. RPBE's error is mostly that of NH₃ and two alkanes, which it binds too weakly or not at all. In rev-vdW-DF2, 7 differences between them of over 0.2 eV (0.61 on average) were 25% off, and 100% had the right sign. So rev-vdW-DF2 missed our pass mark (0.2 eV and 25%, with differences under 50% off and 85% right in sign). Trends between faces are barely tested. No measured case had a halogen, a precursor or a large ligand, or was on Mo or a compound.", "A random 75 early fragments were searched again, about three times as hard and from another seed. In rev-vdW-DF2 that found a state over 0.1 eV lower (3% of a mean formation energy) in 6 of them, by at most 0.8 eV. The larger ones among them had had about 50 to 65 starts on PET-MAD, where later ones have 112."], "first_starts_that_became_something_else_on_PET-MAD": {"SiH* + H*": 3}, "formation_energy_eV": {"reaction": "SiH4(g) → SiH2* + H2(g)", "rev-vdW-DF2": -1.23, "r²SCAN+rVV10": -1.43, "optB88-vdW": -1.03, "RPBE": -0.76, "range": "0.67 eV, 60% of their mean size (0.40 eV without RPBE)", "signs": "agree"}, "in_rev-vdW-DF2": {"bonded": "Si to 3 Ni and 2 Si; H to 1 Ni", "bonds_to_the_slab_Å": {"Si1–Ni(s)": [2.23, 2.27, 2.47], "Si1–Si(s)": [2.86, 2.92], "H2–Ni(s)": [1.62]}, "own_bonds_Å": {"Si1–H2": 1.67, "Si1–H3": 1.5}, "bader_charge_e": 0.21, "bader_charges_e": {"Si1": 1.33, "H2": -0.49, "H3": -0.62}, "work_function_eV": {"clean": 4.95, "with_it": 4.97}, "d_band_centre_of_the_bonded_atoms_when_clean_eV": -1.52, "largest_move_of_a_slab_atom_Å": 0.22, "wavenumbers_cm-1": "125 248 290 439 484 673 1121 1489 2086", "poses_and_their_eV_above_it_on_the_structures_mesh": [["Si to 3 Ni and 2 Si; H to 1 Ni", 0.0], ["Si to 2 Ni and 1 Si; H to 1 Ni", 0.15], ["Si to 3 Ni and 1 Si; H to 1 Ni (×2)", 0.28]], "structure_Å": "Si1 0.00 0.00 1.10; H2 1.58 -0.23 1.60; H3 -0.73 -0.92 2.03; Ni(s) -0.13 -0.15 -1.36; Si(s) 1.44 1.54 -0.84; Si(s) 0.40 -2.30 -0.66; Ni(s) 1.91 -0.67 0.07; Ni(s) -0.75 1.81 0.03"}, "run_times": ["a search for a fragment's poses with the learned potential PET-MAD (75 atoms): 147 s on 16 vCPUs (AMD EPYC).", "relaxations with a learned potential, and not DFT (75 atoms): 15 s on one shared H100.", "rev-vdW-DF2 relaxation of a slab, 5 runs (72 to 75 atoms): 23 to 96 s each on 16 vCPUs (AMD EPYC).", "rev-vdW-DF2 single point on a slab, with a search for lower electronic states, 3 runs (72 to 75 atoms): 21 to 284 s each on 16 vCPUs (AMD EPYC).", "r²SCAN+rVV10 single point on a slab, with a search for lower electronic states, 2 runs (72 to 75 atoms): 89 to 107 s each on 16 vCPUs (AMD EPYC).", "optB88-vdW single point on a slab, with a search for lower electronic states, 2 runs (72 to 75 atoms): 32 to 39 s each on 16 vCPUs (AMD EPYC).", "RPBE single point on a slab, with a search for lower electronic states, 2 runs (72 to 75 atoms): 26 to 38 s each on 16 vCPUs (AMD EPYC).", "rev-vdW-DF2 force constants of an adsorbate by finite differences in the DFT code (75 atoms): 358 s on 16 vCPUs (Intel Xeon)."]}